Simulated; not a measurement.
{"formula": "MgZnSe2", "space_group": "Cm", "property": "point defect", "of": {"defect": "Al on Mg's site", "site": ["Mg", "2a", 0.2461, 0, 0.7402]}, "method": {"name": "r²SCAN+rVV10 supercell at one k-point, searched from several starting structures in PBEsol, corrected for its size, and set against HSE06's band edges", "program": "VASP 6.6.1, with our DFT code for the band edges and the permittivity, and pydefect 0.10.1 for the correction", "known_error": "Twenty donors' levels were 0.15 eV from measured ones on average, but the seven deeper than 0.1 eV were 0.4 off and the worst 1.4; formation energies were 0.5 eV off for Schottky and Frenkel pairs, nearly all in halides, and a like calculation of neutral oxygen vacancies was 0.8 eV off."}, "notes": ["Charges from +1 to −1 were calculated, in a supercell of 48 atoms whose images lie 10.8 Å apart. There, at one mean-value k-point, away from Γ, VASP relaxed eleven defect structures with PBEsol, and then, with r²SCAN+rVV10, the best at each charge that the defect held. A relaxation stops, often at its first step in the second functional, once it is predicted to gain under 4 meV more in the first or 8 meV in the second, and that gain is counted. One that runs out of steps may have up to 50 meV left. The size correction (after Kumagai and Oba) uses a static permittivity of 7.8 to 8.1 by axis. Of two sites it is on the one that is lowest at a charge of +1, by 0.01 eV in PBEsol. Its other charges were started only there, and on another site its levels may differ.", "The remaining notes are on the crystal's structure and ground state.", "The gap in r²SCAN+rVV10 is typically 20 to 30% too narrow, by our tests."], "caution": "Some of these results are doubtful; see the notes after them.", "values": {"host_band_gap_eV": 3.0, "stable_charges": [1, 0], "transition_levels": [{"charges": "+1/0", "above_valence_band_eV": 2.96, "below_conduction_band_eV": 0.04, "kind": "shallow donor"}], "formation_energy_with_fermi_level_at_valence_band_top_eV": {"+1": -1.88, "0": 1.08, "-1": 4.6}, "formation_energy_with_fermi_level_in_mid_gap_eV": -0.38, "growth_for_these_energies": {"favours_the_defect": "most", "chemical_potentials_from_elements_at_0_K_eV": {"Al": -0.1, "Mg": -1.29}, "in_equilibrium_with": ["the phases into which the crystal would decompose, in its place", "elemental Zn", "solid ZnAl₂Se₄ from the Materials Project"]}}, "structure": {"cell": {"a": 13.558, "b": 4.078, "c": 7.106, "beta": 99.82}, "sites": [["Mg", "2a", 0, 0, 0], ["Mg", "2a", 0.2461, 0, 0.7402], ["Zn", "2a", 0.4944, 0, 0.492], ["Zn", "2a", 0.7483, 0, 0.2495], ["Se", "2a", 0.1913, 0, 0.0683], ["Se", "2a", 0.4371, 0, 0.8005], ["Se", "2a", 0.6781, 0, 0.5452], ["Se", "2a", 0.932, 0, 0.3161]], "relaxed_in": "r²SCAN+rVV10", "starting_structure": "a calculated one from the Alexandria database"}, "ground_state": {"method": "r²SCAN+rVV10", "program": "our DFT code", "energy_above_hull_meV_per_atom": 26, "magnetic_order": "none"}, "notes_on_the_results": {"notes": ["Aligned by the mean electrostatic potential, HSE06's valence-band top lies 0.34 eV below r²SCAN+rVV10's, and its conduction-band bottom 0.16 eV above r²SCAN+rVV10's, whose gap is 2.49 eV with the supercell's settings. Unless it is said below, a deep level stays put while those edges move, so its depth changes by that edge's shift.", "The level (+1/0) is shallow: no deeper state of its electron was found by a search that began in PBEsol, and a hydrogen-like model with a calculated band mass of 0.18 free-electron masses binds it by roughly 0.039 eV. No negative state was found to be stable in the gap (though the crossing (+1/−1) lies only 0.24 eV inside the conduction band).", "At a charge of +1, it has 4 Se at 2.42 Å, where Mg had 4 Se at 2.55 Å.", "At a charge of −1 it or the atoms near it can rearrange, but the best such structure that was found misses being stable by 0.52 eV where it comes nearest: it has 3 Se at 2.52 to 2.55 Å and 2 Mg at 2.87 to 2.94 Å, where Mg had 4 Se at 2.55 Å (of which 1 Se is now 3.72 Å away), and lies 1.4 Å off the site.", "These energies put the crystal 26 meV per atom above its competing phases of other formulas, which is within the functional's error, so it is taken as level with them, which narrows the chemical potentials' range or fixes them.", "With the Fermi level less than 1.88 eV above the valence-band top its energy is below zero, so it would form until it had pushed the Fermi level back.", "Only the nearest neighbours are listed, so longer bonds may be left out. HSE06 often makes so wide a gap too narrow, by a few tenths of an eV or, in the widest, by over 2 eV, so levels may lie further from one edge or both than is given, and one just inside the true gap may be missed. The edges' error also passes into the formation energies of charged states, and of those with a shallow or localised carrier.", "Another form of this crystal is 2 meV per atom lower, so this one may be unstable to a distortion that this supercell can't hold."]}, "run_times": {"this_property": ["Our DFT code, r²SCAN single point, 2 runs (8 atoms): 10 s (60 k-points) and 20 s (225 k-points) on 4 vCPUs (AMD EPYC).", "Our DFT code, r²SCAN single point with band energies, 3 runs (8 atoms): from 9 s (60 k-points, bands at 5 k-points) to 26 s (96 k-points, bands at 4 k-points) on 4 vCPUs, summing to 60 s.", "Our DFT code, HSE06 single point (8 atoms, 64 k-points): 33 s on 16 vCPUs (AMD EPYC).", "Our DFT code, r²SCAN DFPT Γ-point phonons, permittivity and Born charges with their ground state (8 atoms, 80 k-points, further k-points of its own for the field's response): 43 s on 16 vCPUs (AMD EPYC).", "pydefect, finite-size charge corrections, 10 runs: 2 to 3 s each on 4 vCPUs, summing to 23 s.", "Its runs, timed or not, include those on the perfect crystal, and any on an element, but not those behind its hull of competing phases."]}}